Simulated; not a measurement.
{"formula": "Ag2GeS3", "space_group": "Cmc2_1", "property": "the gap, split-off energies, and Rashba and valley splittings of an insulator", "method": {"name": "a study of the band edges with spin–orbit coupling, starting from the crystal as relaxed in r²SCAN", "program": "dft", "settings": {"functional": "r2SCAN"}, "run_in": "r²SCAN with spin–orbit coupling", "as_run": ["The DFT code calculated the crystal again in r²SCAN with spin–orbit coupling, self-consistently and with no atom moved."], "in_general": "The DFT code finds the band edges self-consistently with spin–orbit coupling, on the ground state's structure. A Rashba or other linear coefficient is half the slope at which the spins' branches part, from where time reversal joins them. In r²SCAN, split-off energies lie typically 5% under the measurements in Carrier and Wei (arXiv:cond-mat/0403409). One giant Rashba splitting matches Sakano's photoemission (arXiv:1205.3005). The gaps are too narrow. The DFT code gives the levels and spins. Our own scripts take their differences and slopes, and take the crystal field out of a split-off energy by Hopfield's model."}, "notes": ["The DFT code calculated the crystal again in r²SCAN with spin–orbit coupling, self-consistently and with no atom moved."], "values": {"band_gap_with_spin–orbit_coupling_in_r²SCAN_in_eV": 0.92, "split-off_energy_of_the_valence_edge_in_r²SCAN_in_eV": null, "spin_splitting_at_the_valence_edge_in_r²SCAN_in_meV": 12, "linear_coefficient_of_the_valence_edge's_spin_splitting_in_r²SCAN_in_eV_Å": null, "share_of_Rashba's_pattern_in_the_valence_edge's_spins_in_r²SCAN_in_%": null, "share_of_the_valence_edge's_spins_on_one_axis_in_r²SCAN_in_%": null, "overall_share_of_the_valence_edge's_spins_on_one_axis_in_r²SCAN_in_%": null, "split-off_energy_of_the_conduction_edge_in_r²SCAN_in_eV": null, "spin_splitting_at_the_conduction_edge_in_r²SCAN_in_meV": 0, "linear_coefficient_of_the_conduction_edge's_spin_splitting_in_r²SCAN_in_eV_Å": 0.04, "share_of_Rashba's_pattern_in_the_conduction_edge's_spins_in_r²SCAN_in_%": 0, "share_of_the_conduction_edge's_spins_on_one_axis_in_r²SCAN_in_%": null, "overall_share_of_the_conduction_edge's_spins_on_one_axis_in_r²SCAN_in_%": null, "valley_splitting_of_the_valence_edge_in_r²SCAN_in_meV": 0}, "structure": {"cell": {"a": 11.814, "b": 7.04, "c": 6.451}, "sites": [["Ag", "8b", 0.1549, 0.1475, 0], ["Ge", "4a", 0, 0.3407, 0.4713], ["S", "4a", 0, 0.3592, 0.8348], ["S", "8b", 0.1565, 0.1956, 0.3889]], "relaxed_in": "r²SCAN", "starting_structure": "a calculated one from the Materials Project"}, "notes_on_the_results": {"notes": ["Band gap with the coupling: 0.92 eV, indirect, from a point near k = (1, 0.19, 0) to Γ, against 0.94 eV without it. Here k is in the reciprocal axes of the conventional cell.", "Without the coupling, neither edge is a threefold level that lies clear of the other bands, so no split-off energy is given.", "Spins at the valence edge: the band's two branches lie 12 meV apart. The edge lies 0.173 Å⁻¹ from the zone-boundary point k = (1, 0, 0), where time reversal makes them meet, and 26 meV higher than the band there. That is more than the splitting, so the edge has been moved by something else, and no linear coefficient describes it. Close to that point the band's branches part by 2αk, with α of 0.06 eV Å across [0 0 1] and next to nothing along it, which doesn't count as the edge's.", "Spins at the conduction edge: the band's two branches lie within 1 meV of each other. Near Γ they have no splitting that is linear in k, or one with a coefficient under 0.05 eV Å. The fit gives about 0.042, which is too small for this tool to resolve."]}, "run_times": {"this_calculation": ["r²SCAN+SOC single point with band energies (12 atoms, 72 k-points, with a search for the band edges over many further k-points): 46 s on 16 vCPUs (Intel Xeon)."]}}